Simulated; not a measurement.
{"formula": "C4H10CuN12", "space_group": "P2_1/c", "property": "Bader charges", "method": {"name": "r²SCAN+rVV10, with Bader's analysis of the density", "program": "our DFT code", "known_error": "In our tests on over 100 crystals, our DFT code's and VASP's mean charges of an element differed by 0.01 e in the median, and by about 0.3 e at most, in perchlorates, where our DFT code's match a calculation with all the electrons."}, "notes": ["Sites are numbered by element in the order of the structure's list, and are given only where an element's atoms differ by 0.05 e or more.", "A Bader charge is not an oxidation state: in a salt it's usually smaller, and in an alloy it also counts how the atoms share the space.", "Our own script averages the atoms' charges, and gives any maximum of the density on a bond between two like atoms of a non-metal or metalloid to those atoms.", "The remaining notes are on the crystal's structure and ground state.", "Without a U, the gap in r²SCAN+rVV10 of a compound with moments on an open d shell can be several times too narrow.", "r²SCAN+rVV10 can choose the wrong magnetic order, or give one to a crystal that really has none."], "caution": "The crystal's structure or ground state is in some doubt; see the notes after the results.", "values": {"mean_charges_e": {"Cu": 1.12, "C": 0.93, "N": -0.59, "H": 0.22}, "charges_of_unlike_sites_e": {"C1": 1.54, "C2": 0.32, "N1": -0.76, "N2": -0.83, "N3": -0.87, "N4": -0.77, "N5": -0.14, "N6": -0.15, "H1": 0.04, "H2": 0.07, "H3": 0.45, "H4": 0.46, "H5": 0.07}, "mean_basin_volumes_Å3": {"Cu": 10.5, "C": 7.1, "N": 12.0, "H": 4.6}}, "structure": {"cell": {"a": 6.148, "b": 9.767, "c": 7.637, "beta": 91.58}, "sites": [["Cu", "2a", 0, 0, 0], ["C", "4e", 0.0375, 0.2466, 0.6582], ["C", "4e", 0.252, 0.6103, 0.9762], ["N", "4e", 0.1565, 0.1514, 0.7404], ["N", "4e", 0.1491, 0.1371, 0.1405], ["N", "4e", 0.1773, 0.7376, 0.8953], ["N", "4e", 0.2465, 0.6402, 0.4861], ["N", "4e", 0.3508, 0.2138, 0.772], ["N", "4e", 0.3474, 0.1614, 0.2132], ["H", "4e", 0.1946, 0.5993, 0.1098], ["H", "4e", 0.1894, 0.5257, 0.8973], ["H", "4e", 0.3071, 0.6677, 0.6078], ["H", "4e", 0.3781, 0.6049, 0.4192], ["H", "4e", 0.4287, 0.6083, 0.9774]], "relaxed_in": "r²SCAN+rVV10", "starting_structure": "a measured one from the Crystallography Open Database"}, "ground_state": {"method": "r²SCAN+rVV10", "program": "our DFT code", "energy_above_hull_meV_per_atom": 300, "magnetic_order": "ferromagnetic", "kind_of_order_is_decided_in_this_method": false}, "notes_on_the_results": {"notes": ["The remaining notes are on the crystal's structure and ground state.", "The magnetic order is undecided, since the lowest states are too close to rank with confidence.", "The gap depends on the order: in r²SCAN+rVV10 and on the same k-points, another state, with opposed spins and no net moment, has a gap that is 0.12 eV wider."]}, "run_times": {"this_property": ["Our DFT code, r²SCAN+rVV10 single point with Bader charges (54 atoms, 96 k-points, spin-polarised): 97 s on 16 vCPUs (Intel Xeon)."]}}